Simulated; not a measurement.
{"material": "amorphous SiO₂/largely crystalline HfO₂ with an oxide layer of 50% Ba and 50% Yb", "family": "dipole layers between amorphous silica and largely crystalline hafnia", "design": {"dopant": "Ba", "codopant": "Yb", "share": 50}, "added_cations_1e14_per_cm2": {"Ba": 3.63, "Yb": 3.63}, "method": "Learned potentials made this structure. NEP89 quenched the two films, and PET-MAD relaxed them, and then, with every mass set to 25 u, melted the middle of the stack at 5000 K, held it at 3200 K for 4.5 ps, cooled it to 1400 K in 9 ps and then to 100 K, and relaxed it. r²SCAN in VASP at 420 eV (PAW, Γ point, dipole correction) then relaxed it for up to 12 steps, towards 0.12 eV/Å. Atoms tagged 0 stayed where the potentials put them, and those tagged 2 moved as one body. A threshold shift is the vacuum step of a blank, which is the same stack with a layer of HfO₂, less this stack's. The learned potential is poor for open 4f shells, so it melted Lu in place of Yb, and only the DFT relaxation tells the two apart. There Yb is trivalent, with its 4f electrons held in the core, so their levels are left out of the gap. Our DFT code has no PAW file of Eu, Gd or Yb with 4f in the core, so VASP calculated these cells. The undoped ones are our DFT code's.", "check_against_measurements": "This method missed its check: for six elements, differences between mean shifts were 0.32 V off, where 0.25 was allowed and predicting no change gives 0.44. That supports a large change's direction, and not its size. The other quantities are unchecked. No measured shift was compared for Ba. No measured shift was compared for Yb.", "limits": "There is no silicon channel, gate metal or fixed charge, and the layer was put at the interface by hand. The potentials have no explicit long-range electrostatics. PET-MAD's energies favour large dipoles more than r²SCAN's do, so it probably exaggerates differences between layers. The slab's free faces can set its gap. The melt's height is fixed by an assumed volume for each oxide, which the added thickness mostly repeats.", "note": "This is one small glass. Its step scatters from glass to glass by 0.6 to 1.2 V, depending on the layer, so only the mean of many is a prediction. A state's shares are of its weight inside VASP's PAW spheres, and another division would give other shares.", "zero_of_the_shifts": "The blank only adds HfO₂ to HfO₂, which should shift nothing, yet its vacuum step lies 0.26 ± 0.05 V from that of the stack with no layer, for an unknown cause. So the zero of these shifts is unsure by about that much, and those from the blank were mostly more negative than the measured ones.", "threshold_shift_of_all_cells_V": {"mean": -0.922, "standard_error": 0.08, "cells": 127, "mean_from_the_stack_with_no_layer": -0.654}, "r2SCAN": {"vacuum_step_hafnia_less_silica_eV": -0.743, "slab_gap_eV": 3.799, "highest_filled_state_shares": {"O": 0.88, "Si": 0.01, "Hf": 0.0, "Yb": 0.0, "Ba": 0.1}, "lowest_empty_state_shares": {"O": 0.14, "Si": 0.0, "Hf": 0.86, "Yb": 0.0, "Ba": 0.0}, "threshold_shift_V": -0.626, "largest_force_left_eV_per_angstrom": 0.366, "dopants": {"Ba": {"effective_coordination_number": 4.69, "oxygen_bond_angstrom": 2.604, "share_of_its_oxygens_on_Si": 0.71, "share_of_its_oxygens_on_Hf": 0.43}, "Yb": {"effective_coordination_number": 5.25, "oxygen_bond_angstrom": 2.181, "share_of_its_oxygens_on_Si": 0.47, "share_of_its_oxygens_on_Hf": 0.53}}, "Si_O_Si_bridges": 41, "oxygens_on_one_Si": 14, "O_O_bonds": 0}, "structure_from_the_learned_potentials": {"cell_angstrom": [10.5, 10.5, 29.0], "elements": "O O Si O O O O Si Si O O Si O O O Si O O Si Si Si O O Si O O O Si O O Si Si O O O O O Si Si O O O Si Si O O Si O O Si O O O O O O O O O Si O Si Si O O O O Si Si O O Si Hf O O O Hf Hf O O O Hf O Hf O Hf Hf O O Hf Hf O O O O Hf O O O O Hf Hf O Hf Hf O O O O O O O O O Hf Hf Hf Hf O O O O O Hf O O Hf O O O O Hf O O O Hf Hf O O O Hf O O O O Yb Yb Ba O Ba O O Yb Yb Ba O O O Ba O O O", "tags": "100010111010110001101101111100110011101101010001000101011110010100001000112212121111212222222122211212122112112211121222122111111112122211221221111111111111111111", "positions_angstrom": [[8.936, 1.987, 10.741], [0.514, 7.755, 7.874], [7.578, 5.099, 5.913], [5.448, 2.96, 7.267], [10.471, 10.248, 10.534], [6.96, 9.418, 5.695], [0.633, 5.748, 12.12], [8.052, 3.119, 11.44], [3.402, 0.071, 9.284], [1.35, 4.02, 5.328], [2.69, 0.062, 10.765], [0.034, 3.964, 6.313], [1.02, 2.087, 10.108], [8.793, 9.785, 15.044], [3.249, 5.728, 5.558], [6.077, 6.374, 8.166], [7.47, 6.648, 5.339], [9.783, 6.208, 9.46], [10.169, 1.278, 9.951], [3.808, 7.034, 6.323], [5.641, 4.638, 10.428], [5.97, 1.031, 10.885], [5.039, 7.69, 5.494], [6.141, 1.184, 12.52], [3.278, 4.868, 13.916], [7.106, 9.364, 10.389], [5.137, 4.84, 11.951], [1.658, 6.616, 11.186], [6.71, 7.757, 7.599], [0.316, 5.029, 7.504], [6.21, 10.395, 9.655], [3.916, 1.368, 14.561], [4.504, 6.445, 7.697], [2.979, 3.756, 7.4], [7.192, 2.454, 12.674], [4.533, 2.381, 15.721], [0.599, 3.109, 12.715], [4.164, 3.02, 8.224], [10.357, 4.504, 12.847], [1.276, 0.168, 12.737], [4.05, 3.232, 5.076], [1.827, 6.216, 9.595], [5.555, 2.891, 5.66], [1.3, 9.821, 11.388], [9.461, 0.794, 8.507], [3.743, 1.508, 8.632], [9.966, 0.881, 6.977], [4.747, 9.736, 9.386], [0.534, 10.145, 6.664], [2.902, 4.169, 5.808], [2.411, 9.718, 8.404], [6.04, 6.075, 9.743], [6.595, 4.036, 5.148], [6.997, 3.77, 10.415], [0.008, 2.388, 6.7], [6.662, 0.068, 13.603], [5.083, 6.763, 13.701], [3.133, 6.521, 11.823], [1.264, 8.214, 11.316], [0.559, 6.25, 8.515], [9.084, 4.483, 5.747], [7.305, 10.476, 15.151], [1.488, 8.949, 7.318], [4.497, 3.852, 9.58], [8.576, 0.774, 6.167], [6.12, 1.372, 5.485], [6.996, 5.216, 7.448], [7.029, 0.372, 6.421], [4.101, 5.788, 12.9], [2.605, 8.134, 6.432], [6.599, 0.377, 8.046], [6.583, 7.89, 5.975], [1.913, 2.149, 18.379], [2.865, 9.171, 20.253], [6.473, 5.61, 23.916], [1.554, 0.362, 22.11], [9.938, 5.462, 16.344], [2.665, 9.109, 22.392], [7.983, 7.504, 18.153], [9.33, 3.86, 21.912], [8.788, 4.604, 17.797], [1.604, 5.582, 18.642], [0.573, 0.739, 18.979], [9.332, 3.99, 19.744], [4.03, 2.112, 23.881], [1.558, 9.283, 18.488], [0.078, 0.359, 23.497], [4.084, 0.363, 21.916], [9.279, 2.112, 23.872], [2.668, 2.112, 22.401], [7.914, 5.609, 22.388], [9.277, 5.615, 23.868], [6.474, 9.105, 23.917], [8.912, 6.934, 15.571], [1.221, 2.11, 23.924], [5.329, 0.356, 23.501], [4.081, 3.859, 21.917], [3.221, 2.066, 20.163], [3.818, 10.362, 14.954], [6.8, 3.857, 22.11], [4.196, 7.406, 19.696], [5.328, 7.357, 23.495], [8.577, 2.102, 20.124], [5.328, 3.858, 23.502], [7.916, 2.109, 22.394], [5.436, 5.85, 19.793], [8.068, 5.607, 20.184], [1.551, 3.86, 22.111], [5.378, 9.07, 19.972], [2.624, 7.449, 18.299], [9.328, 7.359, 21.905], [6.801, 0.358, 22.107], [0.117, 5.728, 20.053], [2.905, 5.664, 20.232], [6.755, 5.607, 18.248], [0.076, 3.86, 23.5], [6.662, 9.209, 18.366], [2.664, 5.612, 22.395], [1.22, 5.612, 23.918], [9.332, 0.364, 21.91], [5.436, 7.53, 17.946], [4.079, 7.357, 21.911], [6.473, 2.106, 23.921], [4.226, 0.257, 19.781], [1.405, 5.299, 16.567], [5.77, 0.67, 18.511], [9.319, 0.211, 19.755], [8.557, 10.104, 17.961], [6.286, 3.64, 18.859], [0.652, 3.588, 19.028], [2.98, 0.245, 18.169], [0.076, 7.359, 23.492], [8.031, 9.109, 20.257], [1.547, 7.36, 22.1], [4.031, 9.108, 23.867], [7.914, 9.108, 22.387], [9.269, 8.606, 16.632], [6.283, 4.774, 16.513], [6.798, 7.359, 22.099], [1.222, 9.106, 23.917], [9.353, 7.29, 19.73], [9.28, 9.11, 23.862], [4.029, 5.612, 23.872], [3.118, 3.958, 18.07], [9.973, 4.696, 14.439], [4.423, 3.989, 19.813], [2.208, 2.018, 12.023], [7.06, 5.238, 14.133], [7.471, 1.485, 15.724], [8.912, 8.408, 9.352], [6.552, 9.462, 16.226], [0.072, 8.92, 19.793], [2.787, 3.82, 15.689], [6.184, 2.488, 17.063], [4.16, 8.111, 15.662], [10.434, 6.948, 17.861], [0.622, 9.308, 16.709], [4.638, 1.606, 13.029], [0.082, 1.184, 14.815], [1.409, 2.4, 16.549], [2.533, 2.144, 14.188], [8.865, 4.349, 12.132]]}, "structure_after_r2SCAN": {"cell_angstrom": [10.5, 10.5, 29.0], "elements": "O O Si O O O O Si Si O O Si O O O Si O O Si Si Si O O Si O O O Si O O Si Si O O O O O Si Si O O O Si Si O O Si O O Si O O O O O O O O O Si O Si Si O O O O Si Si O O Si Hf O O O Hf Hf O O O Hf O Hf O Hf Hf O O Hf Hf O O O O Hf O O O O Hf Hf O Hf Hf O O O O O O O O O Hf Hf Hf Hf O O O O O Hf O O Hf O O O O Hf O O O Hf Hf O O O Hf O O O O Yb Yb Ba O Ba O O Yb Yb Ba O O O Ba O O O", "tags": "100010111010110001101101111100110011101101010001000101011110010100001000112212121111212222222122211212122112112211121222122111111112122211221221111111111111111111", "positions_angstrom": [[9.03, 2.107, 10.644], [0.514, 7.755, 7.874], [7.578, 5.099, 5.913], [5.448, 2.96, 7.267], [10.508, 10.314, 10.544], [6.96, 9.418, 5.695], [0.769, 5.855, 12.047], [8.129, 3.243, 11.307], [3.433, 0.058, 9.256], [1.35, 4.02, 5.328], [2.75, 0.085, 10.739], [0.034, 3.964, 6.313], [1.113, 2.084, 9.938], [8.917, 9.966, 14.757], [3.249, 5.728, 5.558], [6.077, 6.374, 8.166], [7.47, 6.648, 5.339], [9.801, 6.232, 9.486], [10.227, 1.321, 9.897], [3.808, 7.034, 6.323], [5.663, 4.663, 10.398], [6.018, 1.114, 10.722], [5.039, 7.69, 5.494], [6.215, 1.318, 12.34], [3.469, 5.4, 13.933], [7.108, 9.359, 10.396], [5.221, 4.922, 11.932], [1.768, 6.706, 11.083], [6.71, 7.757, 7.599], [0.316, 5.029, 7.504], [6.23, 10.381, 9.621], [4.022, 1.639, 14.364], [4.504, 6.445, 7.697], [2.979, 3.756, 7.4], [7.274, 2.563, 12.512], [4.691, 2.667, 15.471], [0.68, 3.2, 12.457], [4.164, 3.02, 8.224], [10.453, 4.588, 12.663], [1.363, 0.284, 12.703], [4.05, 3.232, 5.076], [1.872, 6.249, 9.507], [5.555, 2.891, 5.66], [1.355, 9.895, 11.382], [9.461, 0.794, 8.507], [3.743, 1.508, 8.632], [9.966, 0.881, 6.977], [4.771, 9.716, 9.339], [0.534, 10.145, 6.664], [2.902, 4.169, 5.808], [2.411, 9.718, 8.404], [6.026, 6.117, 9.74], [6.595, 4.036, 5.148], [7.041, 3.839, 10.282], [0.008, 2.388, 6.7], [6.735, 0.201, 13.398], [5.283, 7.165, 13.323], [3.279, 6.621, 11.602], [1.33, 8.288, 11.264], [0.559, 6.25, 8.515], [9.084, 4.483, 5.747], [7.442, 10.68, 14.896], [1.488, 8.949, 7.318], [4.496, 3.853, 9.59], [8.576, 0.774, 6.167], [6.12, 1.372, 5.485], [6.996, 5.216, 7.448], [7.029, 0.372, 6.421], [4.281, 6.073, 12.745], [2.605, 8.134, 6.432], [6.599, 0.377, 8.046], [6.583, 7.89, 5.975], [2.052, 2.447, 18.119], [3.03, 9.477, 19.907], [6.64, 5.91, 23.546], [1.721, 0.662, 21.74], [10.1, 5.696, 16.061], [2.832, 9.409, 22.022], [8.145, 7.786, 17.801], [9.498, 4.16, 21.541], [8.954, 4.853, 17.493], [1.746, 5.889, 18.338], [0.722, 1.026, 18.661], [9.506, 4.279, 19.414], [4.198, 2.412, 23.51], [1.73, 9.599, 18.189], [0.245, 0.658, 23.127], [4.251, 0.662, 21.546], [9.446, 2.411, 23.501], [2.835, 2.412, 22.031], [8.082, 5.909, 22.018], [9.445, 5.914, 23.497], [6.641, 9.405, 23.546], [9.19, 7.202, 15.221], [1.389, 2.41, 23.554], [5.496, 0.656, 23.131], [4.248, 4.159, 21.547], [3.406, 2.37, 19.822], [3.876, 10.648, 14.786], [6.967, 4.157, 21.739], [4.357, 7.697, 19.348], [5.495, 7.657, 23.124], [8.741, 2.394, 19.76], [5.496, 4.158, 23.132], [8.084, 2.409, 22.024], [5.597, 6.151, 19.464], [8.232, 5.904, 19.822], [1.718, 4.16, 21.74], [5.521, 9.357, 19.597], [2.768, 7.75, 17.979], [9.495, 7.658, 21.535], [6.968, 0.658, 21.736], [0.276, 6.029, 19.731], [3.071, 5.964, 19.888], [6.918, 5.916, 17.925], [0.243, 4.16, 23.129], [6.812, 9.49, 18.017], [2.832, 5.911, 22.024], [1.387, 5.912, 23.548], [9.499, 0.663, 21.539], [5.593, 7.791, 17.61], [4.246, 7.657, 21.54], [6.64, 2.406, 23.55], [4.407, 0.557, 19.423], [1.543, 5.584, 16.289], [5.962, 0.965, 18.183], [9.461, 0.5, 19.39], [8.72, 10.373, 17.605], [6.432, 3.955, 18.486], [0.826, 3.882, 18.746], [3.134, 0.558, 17.86], [0.243, 7.659, 23.121], [8.181, 9.401, 19.898], [1.714, 7.66, 21.729], [4.198, 9.407, 23.496], [8.082, 9.408, 22.016], [9.485, 8.848, 16.346], [6.547, 5.108, 16.15], [6.966, 7.659, 21.729], [1.39, 9.406, 23.546], [9.508, 7.58, 19.396], [9.447, 9.41, 23.492], [4.196, 5.912, 23.502], [3.268, 4.254, 17.748], [10.086, 4.77, 14.252], [4.587, 4.29, 19.46], [2.318, 2.098, 11.852], [7.346, 5.879, 13.815], [7.656, 1.69, 15.447], [8.962, 8.461, 9.41], [6.645, 9.684, 15.936], [0.208, 9.213, 19.432], [2.932, 4.103, 15.486], [6.391, 2.823, 16.691], [4.203, 8.344, 15.364], [10.573, 7.217, 17.549], [0.8, 9.602, 16.415], [4.72, 1.779, 12.819], [0.13, 1.483, 14.669], [1.535, 2.689, 16.306], [2.677, 2.472, 13.948], [8.955, 4.49, 11.953]]}, "run_times": ["melt and quench of 2 cells with the learned potential PET-MAD, 64 runs (162 atoms): 2,030 to 5,521 s each on 4 vCPUs (AMD EPYC, Intel Xeon).", "r²SCAN relaxation in VASP, 128 runs (162 atoms): 865 to 6,816 s each on 16 vCPUs (AMD EPYC, Intel Xeon).", "HSE06 single point in VASP, 4 runs (162 atoms): 1,138 to 2,024 s each on 16 vCPUs (AMD EPYC, Intel Xeon)."]}